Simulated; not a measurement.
{"material": "amorphous SiO₂/largely crystalline HfO₂ with an oxide layer of Al, at 10.9×10¹⁴ cations/cm²", "family": "thinner and thicker dipole layers between amorphous silica and largely crystalline hafnia", "design": {"dopant": "Al", "codopant": null, "share": 50, "cations": 12}, "added_cations_1e14_per_cm2": {"Al": 10.88}, "method": "Learned potentials made this structure. NEP89 quenched the two films, and PET-MAD relaxed them, and then, with every mass set to 25 u, melted the middle of the stack at 5000 K, held it at 3200 K for 4.5 ps, cooled it to 1400 K in 9 ps and then to 100 K, and relaxed it. r²SCAN at 500 eV (PAW, Γ point, dipole correction) then relaxed it for up to 12 steps, towards 0.12 eV/Å. Atoms tagged 0 stayed where the potentials put them, and those tagged 2 moved as one body. The undoped stacks' and crystalline oxides' values were calculated beforehand in the DFT code, with the same PAW files. A threshold shift is the vacuum step of a blank, which is the same stack with a layer of HfO₂, less this stack's. The blank's layer has as many cations as this one. What HSE06 adds to the blank is taken from a blank with eight. No cell was tested for whether bonds still join the silica to the hafnia.", "check_against_measurements": "At this dose the method failed its check. With La, Al and Y, mean shifts from the blank were 0.37 V off, where predicting no shift gives 0.29, though the three came out in the measured order. From the stack with no layer, which wasn't the check's zero, they were 0.20 V off. The measured values were interpolated or scaled from other doses, and the other elements and quantities are unchecked at this one. Measured with Al alone, in other stacks: +40 mV for each 10¹⁴/cm² (Suarez-Segovia et al., IEEE Electron Device Letters), and +0.12 V for 0.56 nm of its oxide (Zheng et al., IEEE Transactions on Electron Devices, 2022).", "limits": "There is no silicon channel, gate metal or fixed charge, and the layer was put at the interface by hand. The potentials have no explicit long-range electrostatics. PET-MAD's energies favour large dipoles more than r²SCAN's do, so it probably exaggerates differences between layers. The slab's free faces can set its gap. The melt's height is fixed by an assumed volume for each oxide, which the added thickness mostly repeats.", "note": "This is one small glass. Its step scatters from glass to glass by 0.6 to 1.2 V, depending on the layer, so only the mean of many is a prediction. A state's shares are as the DFT code divides it among the atoms, and another division would give other shares.", "zero_of_the_shifts": "The blank only adds HfO₂ to HfO₂, which should shift nothing, yet its vacuum step lies 0.41 ± 0.05 V from that of the stack with no layer, for an unknown cause. So the zero of these shifts is unsure by about that much, and those from the blank were mostly more negative than the measured ones.", "threshold_shift_of_all_cells_V": {"mean": 0.295, "standard_error": 0.088, "cells": 125, "mean_from_the_stack_with_no_layer": 0.718}, "r2SCAN": {"vacuum_step_hafnia_less_silica_eV": -1.911, "slab_gap_eV": 3.703, "highest_filled_state_shares": {"O": 0.94, "Si": 0.0, "Hf": 0.01, "Al": 0.05}, "lowest_empty_state_shares": {"O": 0.41, "Si": 0.0, "Hf": 0.58, "Al": 0.01}, "threshold_shift_V": 0.842, "largest_force_left_eV_per_angstrom": 0.103, "dopants": {"Al": {"effective_coordination_number": 4.28, "oxygen_bond_angstrom": 1.824, "share_of_its_oxygens_on_Si": 0.29, "share_of_its_oxygens_on_Hf": 0.63}}, "Si_O_Si_bridges": 43, "oxygens_on_one_Si": 10, "O_O_bonds": 0}, "HSE06_on_that_structure": {"vacuum_step_hafnia_less_silica_eV": -2.029, "slab_gap_eV": 4.737}, "structure_from_the_learned_potentials": {"cell_angstrom": [10.5, 10.5, 29.0], "elements": "O O Si O Si O Si O O O O Si O Si O O Si O O O O O O Si O O O O Si O O O Si Si Si O O Si O O Si O Si O O Si Si O O Si O Si Si O Si Si O O O O O O O O O O O Si O O Si Si O O Hf Hf O O O Hf Hf O O O O Hf Hf O Hf O Hf Hf O O O O O O O Hf Hf O O O O O O O O O Hf Hf O O O Hf Hf O O Hf O Hf O O O O Hf O Hf Hf O Hf Hf O O O O O Hf O Hf O O O Al Al Al O O O Al Al O O O O O O O Al O Al O Al Al O O O O O Al Al Al O", "tags": "000011001110110101010000001100001000010110110011101011110100011001001010111221221112122122212111212211112111122112121222212221112221122212121221111111111111111111111111111111", "positions_angstrom": [[2.664, 7.051, 7.409], [5.564, 3.476, 7.88], [6.219, 0.589, 6.91], [2.446, 10.055, 8.82], [4.669, 5.727, 13.398], [7.561, 9.853, 10.254], [6.163, 3.412, 6.38], [1.375, 8.033, 5.376], [8.178, 8.063, 12.271], [6.781, 6.59, 9.952], [10.123, 9.97, 12.971], [8.824, 4.387, 7.198], [5.187, 5.871, 11.881], [5.309, 2.431, 11.269], [7.292, 1.156, 8.022], [0.811, 5.477, 11.052], [5.41, 6.345, 5.886], [4.167, 7.074, 9.761], [6.736, 7.254, 5.577], [0.302, 9.915, 10.241], [0.376, 8.959, 7.628], [8.032, 5.595, 7.878], [9.531, 3.603, 8.438], [0.558, 3.048, 8.46], [3.46, 4.846, 8.459], [6.916, 9.828, 6.176], [4.282, 7.236, 16.632], [5.77, 1.222, 10.272], [0.179, 8.973, 6.029], [4.008, 6.889, 5.192], [3.392, 2.081, 8.48], [5.607, 4.732, 5.563], [0.38, 3.944, 11.338], [7.649, 8.38, 6.368], [3.836, 6.4, 8.336], [9.908, 4.815, 6.057], [5.872, 1.86, 5.913], [0.648, 9.55, 11.795], [5.21, 6.528, 7.485], [1.376, 7.673, 9.647], [8.261, 2.632, 11.738], [7.77, 8.082, 7.978], [5.451, 7.013, 10.771], [9.392, 6.867, 9.788], [9.162, 8.438, 5.73], [3.307, 0.58, 7.858], [8.003, 6.805, 8.947], [2.248, 9.107, 15.169], [9.279, 3.904, 11.512], [0.934, 4.253, 5.952], [1.13, 3.396, 12.734], [4.21, 3.451, 8.744], [7.249, 0.846, 9.665], [7.074, 10.299, 12.87], [1.128, 9.166, 9.035], [7.161, 9.158, 11.708], [0.987, 2.714, 5.33], [4.621, 3.542, 10.302], [1.383, 4.032, 7.481], [1.86, 5.415, 5.319], [4.829, 0.07, 7.606], [0.951, 3.074, 10.049], [8.331, 1.842, 10.316], [2.594, 0.757, 6.403], [7.766, 3.491, 6.398], [6.674, 3.021, 11.97], [0.278, 0.039, 5.523], [2.464, 6.873, 5.789], [5.696, 8.46, 11.452], [0.528, 1.597, 7.712], [0.292, 6.925, 10.597], [1.073, 1.298, 6.182], [4.737, 0.218, 20.178], [2.238, 6.812, 19.529], [8.833, 5.258, 19.691], [2.318, 8.836, 23.387], [0.848, 8.839, 21.993], [8.92, 9.204, 14.917], [8.818, 8.847, 21.786], [2.32, 1.834, 23.386], [8.589, 8.778, 19.606], [10.049, 0.433, 20.1], [7.437, 3.753, 19.363], [1.172, 0.087, 23.808], [0.306, 7.901, 11.933], [2.319, 5.332, 23.384], [10.236, 3.585, 22.271], [9.947, 1.604, 15.182], [7.573, 5.337, 23.371], [3.617, 7.084, 23.757], [4.982, 7.086, 22.281], [3.346, 1.802, 19.629], [3.616, 0.085, 23.762], [8.892, 1.852, 12.957], [9.389, 7.194, 16.898], [5.12, 5.214, 18.354], [8.819, 1.836, 21.789], [7.477, 0.003, 19.996], [0.851, 5.334, 21.988], [4.98, 0.086, 22.284], [3.607, 5.284, 19.729], [9.925, 3.518, 20.194], [2.261, 10.391, 19.957], [9.945, 7.117, 20.096], [3.565, 8.84, 21.801], [6.575, 3.619, 16.704], [4.74, 7.105, 20.119], [4.709, 3.5, 20.188], [1.634, 1.546, 18.273], [6.094, 8.837, 21.988], [4.983, 3.585, 22.281], [8.281, 2.389, 16.311], [2.412, 3.791, 19.087], [6.096, 1.834, 21.994], [9.646, 2.367, 17.871], [10.238, 7.086, 22.27], [3.301, 8.685, 19.633], [8.869, 7.089, 23.739], [6.426, 0.084, 23.806], [7.571, 8.837, 23.373], [8.822, 5.338, 21.786], [5.841, 7.181, 18.237], [1.172, 3.586, 23.808], [8.868, 0.089, 23.749], [3.568, 1.833, 21.8], [8.755, 4.495, 15.716], [0.822, 3.45, 17.832], [10.234, 9.173, 18.454], [7.574, 1.835, 23.377], [10.234, 0.089, 22.274], [3.616, 3.582, 23.757], [6.039, 0.136, 18.601], [8.633, 1.9, 19.647], [6.096, 5.337, 21.987], [6.427, 3.59, 23.802], [1.175, 7.083, 23.802], [1.351, 6.588, 16.446], [8.867, 3.588, 23.742], [0.574, 7.28, 18.206], [3.568, 5.332, 21.8], [2.883, 10.445, 13.982], [0.85, 1.837, 21.992], [6.428, 7.088, 23.8], [6.878, 6.635, 16.534], [8.057, 8.269, 16.216], [9.459, 8.136, 13.483], [10.142, 5.895, 15.758], [0.838, 3.882, 15.875], [9.853, 6.634, 14.238], [4.871, 1.905, 18.259], [2.635, 7.853, 16.291], [0.66, 2.697, 14.544], [7.373, 8.959, 17.849], [3.654, 4.51, 13.555], [5.966, 5.571, 14.479], [7.467, 0.945, 15.18], [4.116, 2.024, 12.294], [4.189, 7.161, 13.975], [2.148, 8.684, 17.883], [7.067, 5.035, 15.768], [7.501, 6.914, 19.456], [5.41, 7.267, 15.261], [10.337, 5.211, 18.283], [5.863, 3.522, 18.416], [2.949, 3.029, 13.102], [2.234, 1.875, 14.312], [2.144, 9.94, 12.19], [4.688, 0.11, 14.514], [6.466, 8.675, 15.258], [7.436, 1.46, 17.948], [6.344, 10.257, 14.462], [0.846, 0.049, 18.905], [8.97, 0.44, 14.064], [4.857, 8.981, 18.366]]}, "structure_after_r2SCAN": {"cell_angstrom": [10.5, 10.5, 29.0], "elements": "O O Si O Si O Si O O O O Si O Si O O Si O O O O O O Si O O O O Si O O O Si Si Si O O Si O O Si O Si O O Si Si O O Si O Si Si O Si Si O O O O O O O O O O O Si O O Si Si O O Hf Hf O O O Hf Hf O O O O Hf Hf O Hf O Hf Hf O O O O O O O Hf Hf O O O O O O O O O Hf Hf O O O Hf Hf O O Hf O Hf O O O O Hf O Hf Hf O Hf Hf O O O O O Hf O Hf O O O Al Al Al O O O Al Al O O O O O O O Al O Al O Al Al O O O O O Al Al Al O", "tags": "000011001110110101010000001100001000010110110011101011110100011001001010111221221112122122212111212211112111122112121222212221112221122212121221111111111111111111111111111111", "positions_angstrom": [[2.664, 7.051, 7.409], [5.564, 3.476, 7.88], [6.219, 0.589, 6.91], [2.446, 10.055, 8.82], [4.422, 5.751, 13.223], [7.5, 9.832, 10.144], [6.163, 3.412, 6.38], [1.375, 8.033, 5.376], [8.126, 8.079, 12.146], [6.751, 6.611, 9.938], [10.023, 10.093, 12.864], [8.824, 4.387, 7.198], [5.074, 5.872, 11.764], [5.258, 2.429, 11.291], [7.292, 1.156, 8.022], [0.773, 5.533, 11.006], [5.41, 6.345, 5.886], [4.13, 7.151, 9.719], [6.736, 7.254, 5.577], [0.21, 9.959, 10.162], [0.376, 8.959, 7.628], [8.032, 5.595, 7.878], [9.531, 3.603, 8.438], [0.558, 3.048, 8.46], [3.46, 4.846, 8.459], [6.916, 9.828, 6.176], [4.055, 7.286, 16.39], [5.749, 1.232, 10.29], [0.179, 8.973, 6.029], [4.008, 6.889, 5.192], [3.392, 2.081, 8.48], [5.607, 4.732, 5.563], [0.287, 4.017, 11.237], [7.649, 8.38, 6.368], [3.836, 6.4, 8.336], [9.908, 4.815, 6.057], [5.872, 1.86, 5.913], [0.552, 9.635, 11.72], [5.21, 6.528, 7.485], [1.366, 7.725, 9.664], [8.239, 2.693, 11.747], [7.77, 8.082, 7.978], [5.407, 7.05, 10.72], [9.368, 6.895, 9.772], [9.162, 8.438, 5.73], [3.307, 0.58, 7.858], [7.982, 6.808, 8.936], [2.003, 9.123, 14.948], [9.178, 3.988, 11.386], [0.934, 4.253, 5.952], [0.97, 3.423, 12.61], [4.21, 3.451, 8.744], [7.218, 0.857, 9.658], [7.063, 10.366, 12.73], [1.112, 9.199, 9.021], [7.119, 9.178, 11.603], [0.987, 2.714, 5.33], [4.628, 3.546, 10.301], [1.383, 4.032, 7.481], [1.86, 5.415, 5.319], [4.829, 0.07, 7.606], [0.941, 3.103, 10.034], [8.315, 1.78, 10.408], [2.594, 0.757, 6.403], [7.766, 3.491, 6.398], [6.64, 2.977, 12.031], [0.278, 0.039, 5.523], [2.464, 6.873, 5.789], [5.642, 8.488, 11.425], [0.528, 1.597, 7.712], [0.256, 6.985, 10.575], [1.073, 1.298, 6.182], [4.402, 0.242, 19.902], [1.937, 6.845, 19.29], [8.556, 5.287, 19.413], [1.979, 8.869, 23.116], [0.508, 8.872, 21.723], [8.815, 9.156, 14.772], [8.479, 8.88, 21.516], [1.981, 1.867, 23.116], [8.312, 8.818, 19.329], [9.722, 0.442, 19.806], [7.122, 3.796, 19.111], [0.833, 0.12, 23.537], [0.241, 7.978, 11.908], [1.98, 5.365, 23.114], [9.897, 3.618, 22.0], [9.78, 1.51, 15.216], [7.234, 5.37, 23.1], [3.278, 7.117, 23.486], [4.643, 7.119, 22.01], [3.033, 1.822, 19.346], [3.277, 0.118, 23.491], [9.012, 2.072, 13.04], [9.151, 7.104, 16.647], [4.803, 5.245, 18.1], [8.48, 1.869, 21.518], [7.146, 0.011, 19.758], [0.512, 5.367, 21.717], [4.641, 0.119, 22.013], [3.277, 5.315, 19.456], [9.585, 3.562, 19.971], [1.933, 10.419, 19.682], [9.649, 7.134, 19.82], [3.225, 8.873, 21.53], [6.262, 3.617, 16.496], [4.424, 7.127, 19.859], [4.39, 3.527, 19.918], [1.335, 1.556, 17.971], [5.755, 8.87, 21.717], [4.644, 3.618, 22.01], [8.021, 2.412, 16.112], [2.13, 3.808, 18.754], [5.757, 1.867, 21.724], [9.351, 2.488, 17.679], [9.898, 7.119, 21.999], [3.01, 8.73, 19.359], [8.53, 7.122, 23.468], [6.087, 0.117, 23.535], [7.232, 8.87, 23.102], [8.483, 5.371, 21.515], [5.562, 7.196, 18.008], [0.833, 3.619, 23.537], [8.528, 0.122, 23.479], [3.229, 1.866, 21.53], [8.434, 4.449, 15.472], [0.57, 3.453, 17.471], [9.96, 9.177, 18.169], [7.235, 1.868, 23.106], [9.895, 0.122, 22.003], [3.277, 3.614, 23.486], [5.753, 0.163, 18.348], [8.324, 1.951, 19.402], [5.757, 5.37, 21.716], [6.088, 3.622, 23.531], [0.836, 7.116, 23.532], [1.16, 6.552, 16.218], [8.528, 3.621, 23.471], [0.307, 7.278, 17.926], [3.229, 5.365, 21.53], [2.716, 10.504, 13.869], [0.511, 1.87, 21.721], [6.089, 7.121, 23.53], [6.63, 6.628, 16.336], [7.854, 8.219, 15.997], [9.388, 8.105, 13.357], [9.969, 5.745, 15.494], [0.448, 3.966, 15.507], [9.709, 6.554, 14.015], [4.576, 1.932, 18.005], [2.401, 7.846, 16.037], [0.234, 2.638, 14.206], [7.135, 8.977, 17.584], [3.397, 4.554, 13.386], [5.689, 5.58, 14.314], [7.296, 0.918, 14.996], [4.022, 2.063, 12.29], [3.954, 7.202, 13.758], [1.895, 8.685, 17.614], [6.777, 5.022, 15.578], [7.216, 6.947, 19.216], [5.19, 7.285, 15.035], [10.118, 5.183, 18.038], [5.538, 3.561, 18.184], [2.746, 3.028, 13.024], [1.936, 1.879, 14.178], [2.062, 10.024, 12.057], [4.539, 0.118, 14.388], [6.317, 8.637, 14.974], [7.164, 1.476, 17.721], [6.187, 10.253, 14.259], [0.533, 0.073, 18.616], [8.858, 0.409, 14.023], [4.6, 9.003, 18.128]]}, "run_times": ["melt and quench of 2 cells with the learned potential PET-MAD, 64 runs (174 atoms): 3,056 to 6,190 s each on 4 vCPUs (AMD EPYC).", "r²SCAN relaxation, 128 runs (174 atoms): 103 to 1,002 s each on 16 vCPUs (AMD EPYC, Intel Xeon).", "HSE06 single point, 4 runs (174 atoms): 357 to 930 s each on 16 vCPUs (AMD EPYC, Intel Xeon)."]}